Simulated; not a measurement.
{"material": "monolayer ZrS₂ on graphite", "family": "contacts to monolayer semiconductors", "design": {"channel": "ZrS2", "contact": "graphite", "face": null}, "system": "monolayer ZrS₂ on graphite", "channel": "ZrS₂", "contact": "graphite", "contact_structure": "Bernal", "contact_face": "(0001)", "method": "One unstrained sheet on a slab of the contact, relaxed in r²SCAN+rVV10 by our DFT code, with 0.1 eV of Gaussian smearing, from a structure that the learned potential PET-MAD had chosen and relaxed. The free sheet's HSE06 band edges, with spin–orbit shifts from r²SCAN in VASP, are placed by the electrostatic potential at the sheet's innermost atoms. The values are the cells' weighted mean.", "check_against_measurements": {"summary": "Against published spectra of 18 monolayers on clean conductors (such as those of Bruix et al.), hole barriers were 0.20 eV off (root mean square, and 0.64 at worst), and the change from one channel to another 0.13 eV off, while three monolayer transistors' electron barriers (Xing et al. and Liu et al.) were 0.16 to 0.63 eV under the calculated ones. The change from one contact to another is much less sure: in those spectra it was 0.23 eV off, no better than predicting no change (0.20), and in devices, mostly of thicker flakes that were calculated as one sheet, it was 0.34 eV off against 0.42, a gain that rests on one laboratory's series, with only 5 of 14 large calculated changes measured at half their size or more. One more measured contact gave no result, as its relaxation didn't settle. A later comparison, with one spectrum each of MoSSe, WSSe, PtTe₂, phosphorene, arsenene and PbI₂ (such as that of Sakano et al.), was worse: their hole barriers were 0.38 eV off (0.73 for phosphorene), and a change of channel 0.41 eV, against 0.73 for predicting none. Beyond those, only the dichalcogenides of Mo and W, PtSe₂, InSe and GaSe were compared. The other properties, the metallic compounds and most of the other contacts weren't.", "properties": {"electron barrier": {"bar": "missed, with an error of 0.23 eV in a change of contact in spectra, against 0.20 for predicting no change, though it met the bar in devices and, over all the spectra, for a change of channel", "least_change_taken_as_resolved": "0.45 eV"}, "hole barrier": {"bar": "missed, with an error of 0.23 eV in a change of contact in spectra, against 0.20 for predicting no change, though it met the bar in devices and, over all the spectra, for a change of channel", "least_change_taken_as_resolved": "0.45 eV"}}, "failed": {"a barrier's change between two contacts, against spectra": "an error in a change of 0.23 eV, against a bar of 0.40 and 0.20 for predicting no change, though it beat that against devices"}}, "limits": "This is an ideal, clean and static contact to an undoped sheet, unlike a metal that is evaporated straight onto one. The free sheet's edges are moved rigidly, which leaves out the contact's screening of the gap and the mixing of their states. Barriers read from transistors can be far lower. Only pure Fe, Co and Ni have spin, and no charge density wave is looked for, though a contact's free top layer can relax into one. The sheet can shift one thin slab's work function by up to about 0.3 eV.", "definitions": "The electron barrier is the sheet's conduction edge less the Fermi level, and the hole barrier the Fermi level less its valence edge. The spacing is between the two facing planes of atoms. The work of separation parts the two without letting either relax.", "free_sheet": {"structure": "1T", "lattice_A": [3.678, 3.678], "ionisation_energy_eV": 7.059, "electron_affinity_eV": 5.073}, "values": {"electron_barrier_eV": 0.253, "hole_barrier_eV": 1.733, "work_function_of_slab_underside_eV": 4.349, "vacuum_level_change_on_adding_sheet_eV": 0.963, "rigid_work_of_separation_J_per_m2": 0.309, "spacing_between_outer_planes_A": 3.358}, "cells": [{"contact_thickness": "3 layers", "contact_strains": [-0.0012, -0.0012], "area_A2": 46.86, "weight": 1, "values": {"electron_barrier_eV": 0.253, "hole_barrier_eV": 1.733, "work_function_of_slab_underside_eV": 4.349, "vacuum_level_change_on_adding_sheet_eV": 0.963, "rigid_work_of_separation_J_per_m2": 0.309, "spacing_between_outer_planes_A": 3.358}, "largest_force_eV_per_A": 0.017, "structure_from_learned_potential": {"cell_A": [[7.356, 0.0, 0.0], [-3.678, 6.371, 0.0], [0.0, 0.0, 27.61]], "symbols": ["Zr", "S", "S", "Zr", "S", "S", "Zr", "S", "S", "Zr", "S", "S", "C", "C", "C", "C", "C", "C", "C", "C", "C", "C", "C", "C", "C", "C", "C", "C", "C", "C", "C", "C", "C", "C", "C", "C", "C", "C", "C", "C", "C", "C", "C", "C", "C", "C", "C", "C", "C", "C", "C", "C", "C", "C", "C", "C", "C", "C", "C", "C", "C", "C", "C", "C", "C", "C"], "positions_A": [[5.206, -0.308, 19.184], [5.207, 1.82, 20.61], [7.045, 0.758, 17.732], [3.368, 2.878, 19.183], [3.369, 5.006, 20.609], [5.209, 3.942, 17.734], [8.885, -0.306, 19.179], [8.886, 1.82, 20.61], [10.728, 0.758, 17.729], [7.046, 2.879, 19.185], [7.045, 5.008, 20.61], [8.885, 3.942, 17.732], [4.961, -0.019, 14.283], [3.735, 2.104, 14.277], [2.509, -0.019, 14.278], [2.509, 4.228, 14.271], [1.283, 2.104, 14.271], [0.057, -0.02, 14.271], [0.057, 4.228, 14.275], [6.187, 2.104, 14.276], [4.961, 4.228, 14.269], [2.509, 5.644, 14.276], [4.961, 1.397, 14.281], [0.057, 5.644, 14.282], [3.735, 3.52, 14.271], [2.509, 1.397, 14.276], [-2.395, 5.644, 14.271], [1.283, 3.52, 14.269], [0.057, 1.396, 14.271], [-1.169, 3.52, 14.273], [4.904, 0.0, 10.677], [3.678, 2.124, 10.677], [2.452, 0.0, 10.677], [2.452, 4.247, 10.677], [1.226, 2.124, 10.677], [0.0, 0.0, 10.677], [0.0, 4.247, 10.677], [6.13, 2.124, 10.677], [4.904, 4.247, 10.677], [1.226, 4.955, 10.677], [3.678, 0.708, 10.677], [-1.226, 4.955, 10.677], [2.452, 2.831, 10.677], [1.226, 0.708, 10.677], [3.678, 4.955, 10.677], [0.0, 2.831, 10.677], [6.13, 0.708, 10.677], [4.904, 2.831, 10.677], [4.904, 0.0, 7.0], [3.678, 2.124, 7.0], [2.452, 0.0, 7.0], [2.452, 4.247, 7.0], [1.226, 2.124, 7.0], [0.0, 0.0, 7.0], [0.0, 4.247, 7.0], [6.13, 2.124, 7.0], [4.904, 4.247, 7.0], [2.452, 5.663, 7.0], [4.904, 1.416, 7.0], [0.0, 5.663, 7.0], [3.678, 3.539, 7.0], [2.452, 1.416, 7.0], [-2.452, 5.663, 7.0], [1.226, 3.539, 7.0], [0.0, 1.416, 7.0], [-1.226, 3.539, 7.0]]}, "structure_after_dft": {"cell_A": [[7.356, 0.0, 0.0], [-3.678, 6.371, 0.0], [0.0, 0.0, 27.61]], "symbols": ["Zr", "S", "S", "Zr", "S", "S", "Zr", "S", "S", "Zr", "S", "S", "C", "C", "C", "C", "C", "C", "C", "C", "C", "C", "C", "C", "C", "C", "C", "C", "C", "C", "C", "C", "C", "C", "C", "C", "C", "C", "C", "C", "C", "C", "C", "C", "C", "C", "C", "C", "C", "C", "C", "C", "C", "C", "C", "C", "C", "C", "C", "C", "C", "C", "C", "C", "C", "C"], "positions_A": [[5.212, -0.304, 18.878], [5.211, 1.819, 20.318], [7.05, 0.758, 17.43], [3.373, 2.881, 18.877], [3.374, 5.004, 20.316], [5.214, 3.942, 17.429], [8.89, -0.305, 18.876], [8.891, 1.818, 20.316], [10.73, 0.757, 17.429], [7.051, 2.881, 18.88], [7.05, 5.005, 20.317], [8.89, 3.944, 17.431], [4.952, -0.016, 14.084], [3.726, 2.108, 14.077], [2.5, -0.016, 14.074], [2.5, 4.232, 14.067], [1.274, 2.108, 14.068], [0.048, -0.016, 14.07], [0.048, 4.231, 14.07], [6.178, 2.108, 14.073], [4.952, 4.232, 14.065], [2.5, 5.647, 14.075], [4.952, 1.4, 14.083], [0.048, 5.647, 14.079], [3.726, 3.524, 14.069], [2.5, 1.4, 14.073], [-2.404, 5.647, 14.068], [1.274, 3.524, 14.066], [0.048, 1.4, 14.069], [-1.178, 3.524, 14.066], [4.904, 0.0, 10.713], [3.678, 2.124, 10.713], [2.452, 0.0, 10.713], [2.452, 4.247, 10.713], [1.226, 2.124, 10.713], [0.0, 0.0, 10.713], [0.0, 4.247, 10.713], [6.13, 2.124, 10.713], [4.904, 4.247, 10.713], [1.226, 4.955, 10.713], [3.678, 0.708, 10.713], [-1.226, 4.955, 10.713], [2.452, 2.831, 10.713], [1.226, 0.708, 10.713], [3.678, 4.955, 10.713], [0.0, 2.831, 10.713], [6.13, 0.708, 10.713], [4.904, 2.831, 10.713], [4.904, 0.0, 7.36], [3.678, 2.124, 7.36], [2.452, 0.0, 7.36], [2.452, 4.247, 7.36], [1.226, 2.124, 7.36], [0.0, 0.0, 7.36], [0.0, 4.247, 7.36], [6.13, 2.124, 7.36], [4.904, 4.247, 7.36], [2.452, 5.663, 7.36], [4.904, 1.416, 7.36], [0.0, 5.663, 7.36], [3.678, 3.539, 7.36], [2.452, 1.416, 7.36], [-2.452, 5.663, 7.36], [1.226, 3.539, 7.36], [0.0, 1.416, 7.36], [-1.226, 3.539, 7.36]]}}], "notes_on_the_results": {"notes": ["in the slab's own method the sheet's conduction edge lies at +0.06 eV from the Fermi level, so with 0.1 eV of smearing electrons enter that band and hold the Fermi level there; the electron barrier uses HSE06's edge with its spin–orbit shift, which lies at +0.19 eV from that one"]}, "run_times": ["starting structure from the learned potential PET-MAD (66 atoms): 61 s on 16 vCPUs (AMD EPYC).", "r²SCAN+rVV10 relaxation in our DFT code (66 atoms): 329 s on 16 vCPUs (Intel Xeon).", "r²SCAN+rVV10 single point in our DFT code (66 atoms): 77 s on 16 vCPUs (AMD EPYC).", "r²SCAN+rVV10 single points on the whole and its two parts in our DFT code (66 atoms): 100 s on 16 vCPUs (AMD EPYC)."]}